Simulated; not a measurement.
{"formula": "Co3Ni3Pt", "space_group": "P6_3/m", "property": "magnetic ground state among collinear orders", "method": {"name": "r²SCAN", "program": "dft", "known_error": "On metals of V to Ni other than oxides and halides in our tests, it told rightly whether a magnet has a net moment or is an antiferromagnet in 82 of 96, made strong magnets' net moments 14% too large on average, and gave moments to 13 of 22 that have no magnetic order. Its competing phases and elements may have used any of our builds. Put on one zero, their energies agreed within 0.13 meV per atom in nine of ten, but about one magnetic run in fifty ended in another state."}, "notes": ["The moments are spins alone, and a site's is that within a sphere whose radius is about 0.4 of its atom's shortest bond.", "The values with spin–orbit coupling rest on a further run, with no atom moved and the spins started along c. All the others leave it out.", "Moments that are too large can reverse the polarisation's sign, as they do in iron.", "r²SCAN puts the magnetic metals Cr, Fe and Co too low in energy beside many of their compounds, so one that has been made can seem unstable, most of all where that element is among its competing phases.", "In our tests r²SCAN made most magnetic metals' net moments too large, a few by over half. A weak moment can be several times too large, and even a large one may not be real."], "caution": "Some of these results are doubtful; see the notes after them.", "structure": {"cell": {"a": 6.704, "c": 4.114}, "sites": [["Co", "6h", 0.4708, 0.0921, 0.25], ["Ni", "6h", 0.0397, 0.8113, 0.25], ["Pt", "2c", "1/3", "2/3", 0.25]], "relaxed_in": "r²SCAN", "starting_structure": "a calculated one from the Alexandria database"}, "values": {"magnetic_order": "ferromagnetic", "kind_of_order_is_decided_in_this_method": true, "net_moment_μB_per_formula_unit": 8.42, "magnetisation_T": 1.23, "site_moments_μB": {"Co": 2.07, "Ni": 0.82, "Pt": 0.41}, "spin_polarisation_at_fermi_level_percent": -68, "with_spin_orbit": {"sizes_of_spin_moments_μB": {"Co": 2.06, "Ni": 0.82, "Pt": 0.41}, "net_spin_moment_μB_per_formula_unit": 8.43}, "without_it_on_the_same_k_points": {"sizes_of_spin_moments_μB": {"Co": 2.07, "Ni": 0.83, "Pt": 0.42}, "net_spin_moment_μB_per_formula_unit": 8.45}, "list_of_orders": [{"order": "parallel spins", "energy_meV_per_magnetic_atom": 0}, {"order": "spins opposed in 1/3 of the Co–Ni pairs at 2.48 Å, none of the Ni–Ni pairs at 2.50 Å and none of the Co–Co pairs at 2.53 Å", "energy_meV_per_magnetic_atom": 125}, {"order": "spins opposed in none of the Co–Ni pairs at 2.48 Å, half of the Ni–Ni pairs at 2.50 Å and half of the Co–Co pairs at 2.53 Å (0.6 μB on Ni)", "energy_meV_per_magnetic_atom": 126}]}, "ground_state": {"method": "r²SCAN", "program": "dft", "energy_above_hull_meV_per_atom": 44}, "notes_on_the_results": {"notes": ["By their coarse meshes of k-points, the list's energies can be several meV off.", "The polarisation is averaged over about 0.1 eV, and is negative since it favours the minority spin.", "This is the lowest state found from 12 collinear starts. The list's distances and energies, per Co or Ni atom, are from rougher runs with fewer k-points, on the structure relaxed from parallel spins. With the two compared states relaxed and with the full k-points, the best other state (spins opposed in none of the Co–Ni pairs at 2.48 Å, half of Ni–Ni at 2.50 Å and half of Co–Co at 2.53 Å) lies 108 meV per Co or Ni atom higher. The list leaves out further states, from +189 up."]}}